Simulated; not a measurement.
{"formula": "C15H15ClN2O3", "space_group": "P-1", "property": "relaxed structure and formation energy", "method": {"name": "r²SCAN+rVV10", "program": "dft", "known_error": "On molecular and organic crystals with hydrogen in our tests, none with a Hubbard U, it put 14 formation energies 0.1 eV per atom below their measured enthalpies, and made volumes 5% too small, on average. Its competing phases and elements may have used any of our builds. Put on one zero, their energies agreed within 0.13 meV per atom in nine of ten, but about one magnetic run in fifty ended in another state."}, "notes": ["The hull is built from a list of measured and predicted phases of these elements, in the same method. Most of those were relaxed by a learned potential and then loosely by DFT, which in a few left the potential's cell as it was.", "The formation energy leaves out zero-point energy, which matters with so much hydrogen, and in our tests those of compounds rich in N–H bonds lay 0.06 to 0.19 eV per atom below their measured enthalpies.", "The cohesive energy is relative to free atoms, and not to free molecules.", "An organic compound can lie far above the hull and still keep, since its bonds change only over high barriers.", "The groups are judged by their atoms' distances, and leave out bonds to metals.", "A label such as C1 counts that element's sites, in the structure's order.", "The formation energy is relative to graphite, H₂ molecules, O₂ molecules, N₂ molecules and Cl₂ molecules.", "Our list of phases has no other structure of this formula, so none was compared.", "In a crystal of molecules, the gap in r²SCAN+rVV10 was typically 35 to 45% narrower than by G₀W₀ in our tests."], "values": {"formation_energy_eV_per_atom": -0.242, "energy_above_hull_meV_per_atom": 203, "cohesive_energy_eV_per_atom": 4.97, "band_gap_eV": 3.07, "gap_is_direct": false, "least_direct_gap_eV": 3.18, "density_g_per_cm3": 1.48, "volume_Å3_per_atom": 9.53, "magnetic_order": "none", "covalent_groups_of_non_metals_per_formula_unit": {"C15H15ClN2O3": 1}, "dimensions_of_bonding": 0, "is_polar": false, "nearest_neighbours_Å": {"H–N": 1.03, "C–H": 1.08, "C–O": 1.21, "C–N": 1.34, "C–C": 1.38, "C–Cl": 1.73}, "neighbours": {"C1, C5, C6 and C8": "1 H at 1.08 Å and 2 C at 1.38 to 1.40 Å (C–C–C 118 to 121°)", "C2, C3, C4, C9 and C13": "2 H at 1.09 to 1.10 Å (106 to 107° apart) and 2 C at 1.53 to 1.54 Å (C–C–C 111 to 112°)", "C7": "2 C at 1.39 Å (122° apart) and 1 Cl at 1.73 Å", "C10": "1 N at 1.46 Å and 3 C (1 at 1.52, 1 at 1.53 and 1 at 1.54 Å)", "C11": "3 C (2 at 1.40 and 1 at 1.46 Å)", "C12 and C14": "1 O at 1.21 Å, 1 N at 1.39 to 1.45 Å and 1 C at 1.46 to 1.52 Å", "C15": "1 O at 1.23 Å and 2 N at 1.34 and 1.41 Å", "H1, H2, H3, H4, H5, H6, H7, H8, H9, H10, H11, H12, H13 and H15": "1 C at 1.08 to 1.10 Å", "H14": "1 N at 1.03 Å, facing 1 O at 1.79 Å (N–H···O 174°)", "O1, O2 and O3": "1 C at 1.21 to 1.23 Å", "N1": "1 H at 1.03 Å and 2 C at 1.34 and 1.46 Å (C–N–C 113°)", "N2": "3 C (1 at 1.39, 1 at 1.41 and 1 at 1.45 Å)", "Cl": "1 C at 1.73 Å"}, "lowest_mixture_of_other_formulas": [{"formula": "C", "share_of_atoms": 0.403}, {"formula": "NH3·H2O", "space_group": "Pbca", "share_of_atoms": 0.194, "formation_energy_eV_per_atom": -0.675}, {"formula": "H2O", "space_group": "R-3", "share_of_atoms": 0.167, "formation_energy_eV_per_atom": -1.067, "structure_is_from": "the Materials Project"}, {"formula": "NH4Cl", "space_group": "P-43m", "share_of_atoms": 0.167, "formation_energy_eV_per_atom": -0.706, "structure_is_from": "the Materials Project"}, {"formula": "CH4", "space_group": "I-43m", "share_of_atoms": 0.069, "formation_energy_eV_per_atom": -0.258, "structure_is_from": "the Materials Project"}], "energy_above_that_mixture_meV_per_atom": 203}, "structure": {"cell": {"a": 6.131, "b": 10.46, "c": 11.977, "alpha": 106.09, "beta": 98.75, "gamma": 106.2}, "sites": [["C", "2i", 0.0031, 0.3235, -0.0078], ["C", "2i", 0.0139, 0.9549, 0.8148], ["C", "2i", 0.0172, 0.8747, 0.597], ["C", "2i", 0.0864, 1.0016, 0.7119], ["C", "2i", 0.0671, 0.4908, 0.2304], ["C", "2i", 0.1497, 0.6101, 0.8323], ["C", "2i", 0.1787, 0.6928, 0.9502], ["C", "2i", 0.2186, 0.4234, 0.0558], ["C", "2i", 0.2479, 0.1291, 0.218], ["C", "2i", 0.2472, 0.2082, 0.4367], ["C", "2i", 0.2533, 0.5074, 0.175], ["C", "2i", 0.3063, 0.3341, 0.5505], ["C", "2i", 0.3184, 0.2553, 0.3334], ["C", "2i", 0.4887, 0.6073, 0.2369], ["C", "2i", 0.5104, 0.1902, 0.5898], ["H", "2i", 0.0044, 0.0783, 0.6973], ["H", "2i", 0.0254, 0.7398, 0.1006], ["H", "2i", 0.0577, 0.0465, 0.896], ["H", "2i", 0.0644, 0.9068, 0.5219], ["H", "2i", 0.1141, 0.8889, 0.836], ["H", "2i", 0.1086, 0.8015, 0.6095], ["H", "2i", 0.0888, 0.5547, 0.3223], ["H", "2i", 0.2942, 0.624, 0.7898], ["H", "2i", 0.2757, 0.0558, 0.7345], ["H", "2i", 0.2292, 0.3294, 0.3214], ["H", "2i", 0.294, 0.1664, 0.1452], ["H", "2i", 0.3616, 0.4357, 0.0126], ["H", "2i", 0.3489, 0.0595, 0.2281], ["H", "2i", 0.3795, 0.03, 0.4245], ["H", "2i", 0.507, 0.3132, 0.3592], ["O", "2i", 0.228, 0.4299, 0.5657], ["O", "2i", 0.3469, 0.3715, 0.8078], ["O", "2i", 0.363, 0.852, 0.3504], ["N", "2i", 0.3881, 0.1292, 0.4749], ["N", "2i", 0.4682, 0.3181, 0.6355], ["Cl", "2i", 0.4468, 0.8207, 0.0284]], "relaxed_in": "r²SCAN+rVV10", "before_relaxation": {"source": "a measured one from the Crystallography Open Database", "space_group": "P-1", "cell": {"a": 6.284, "b": 10.928, "c": 12.159, "alpha": 108.19, "beta": 99.76, "gamma": 104.73}, "sites": [["C", "2i", 0.0011, 0.3294, 0.0015], ["C", "2i", 0.0042, 0.9589, 0.8211], ["C", "2i", 0.0068, 0.8737, 0.6065], ["C", "2i", 0.0757, 0.9977, 0.7219], ["C", "2i", 0.0905, 0.4945, 0.24], ["C", "2i", 0.1198, 0.6029, 0.8192], ["C", "2i", 0.1613, 0.6845, 0.9375], ["C", "2i", 0.2114, 0.4265, 0.0609], ["C", "2i", 0.2498, 0.1154, 0.2156], ["C", "2i", 0.2495, 0.2022, 0.4322], ["C", "2i", 0.2587, 0.5097, 0.1808], ["C", "2i", 0.3097, 0.3265, 0.5466], ["C", "2i", 0.3227, 0.2401, 0.3315], ["C", "2i", 0.4878, 0.61, 0.2386], ["C", "2i", 0.496, 0.1847, 0.5885], ["H", "2i", 0.0051, 0.0628, 0.7082], ["H", "2i", 0.0305, 0.7259, 0.0789], ["H", "2i", 0.043, 0.0403, 0.8925], ["H", "2i", 0.0497, 0.9023, 0.5432], ["H", "2i", 0.0861, 0.9007, 0.8403], ["H", "2i", 0.0886, 0.8125, 0.6184], ["H", "2i", 0.1199, 0.5504, 0.32], ["H", "2i", 0.2333, 0.6135, 0.7795], ["H", "2i", 0.2402, 0.0411, 0.7456], ["H", "2i", 0.255, 0.3064, 0.3181], ["H", "2i", 0.2909, 0.1436, 0.1518], ["H", "2i", 0.3238, 0.4367, 0.0204], ["H", "2i", 0.3312, 0.0537, 0.2265], ["H", "2i", 0.3801, 0.0473, 0.4272], ["H", "2i", 0.4876, 0.2817, 0.3547], ["O", "2i", 0.2408, 0.422, 0.5611], ["O", "2i", 0.3614, 0.3715, 0.809], ["O", "2i", 0.3845, 0.8549, 0.3509], ["N", "2i", 0.3791, 0.1249, 0.4733], ["N", "2i", 0.4589, 0.3099, 0.6334], ["Cl", "2i", 0.4256, 0.8085, 0.0122]]}}, "measured": ["Measured at an unlisted temperature: a = 6.284 Å, b = 10.928 Å, c = 12.159 Å, α = 108.19°, β = 99.76° and γ = 104.73° (CrystEngComm, 2022; COD 7244960). The relaxed volume is 7.0% smaller. In the measured cell, the relaxed fractional coordinates put every atom but H within 0.21 Å of its measured place, and every H within 0.36 Å. A measured place of H is often rough, above all where it was found with X-rays, which hardly see H and put it too near the atom that it is bonded to."], "notes_on_the_results": {"notes": ["DFT reaches this structure both by itself and after a learned potential has taken the relaxation's first steps. No distortion of lower symmetry was looked for, except any that an order of spins or orbitals brings, so the crystal may be unstable against one.", "Its volume ends 7% smaller than in the measured structure from which it began. The calculation leaves out thermal and zero-point expansion.", "The strongest bonds, judged by their lengths, form separate C₁₅H₁₅O₃N₂Cl groups, and the shortest contact between those is H–O at 1.79 Å. Between atoms other than H it is O–N at 2.82 Å.", "No moments survive from a start with parallel spins.", "The band gap is indirect, from the zone-boundary point k = (0, 0.5, 0) to the zone-boundary point k = (0.5, −0.5, 0). The least direct gap lies at the zone-boundary point k = (0.5, 0, −0.5). Here k is in the reciprocal axes of the conventional cell."]}, "run_times": {"relaxation_and_ground_state": ["The learned potential PET-MAD, first guess at the structure, which DFT may not use (72 atoms): 55 s on 4 vCPUs (AMD EPYC).", "r²SCAN+rVV10 single point, 2 runs (72 atoms, spin-polarised): 13 s (16 k-points) and 14 s (12 k-points) on 16 vCPUs (AMD EPYC).", "r²SCAN+rVV10 relaxation, 5 runs (72 atoms): from 7 s (12 k-points, 2 steps) to 38 s (12 k-points, 16 steps) on 16 vCPUs (AMD EPYC), summing to 97 s.", "r²SCAN+rVV10 single point with band energies, 3 runs (72 atoms, 16 k-points): from 18 s (bands at 67 k-points) to 32 s (bands at 15 k-points) on 16 vCPUs, summing to 72 s.", "Together these used 56 vCPU-minutes."]}}